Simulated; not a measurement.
{"formula": "Bi6MnSe10", "space_group": "R-3m", "property": "infrared spectrum", "method": {"name": "r²SCAN+rVV10, from the harmonic vibrations at Γ and the Born charges, with those charges from Berry phases, and with the electronic permittivity in PBEsol+U (U = 3.9 eV on Mn)", "program": "dft", "known_error": "In our tests of r²SCAN on 200 measured infrared and Raman lines of 41 crystals, half of the frequencies were within 1.6% and nine in ten within 7%, soft ones worst, but no intensity was compared with a measurement; none of those tests was on a magnet."}, "notes": ["By symmetry, the optical modes are 8A1g + 8Eg, seen in Raman spectra alone; and 8A2u + 8Eu, seen in infrared spectra alone.", "Only a few kinds of bond are examined in naming a mode's motion, so it may also stretch others.", "The lines are at their harmonic, transverse frequencies. Stability away from Γ wasn't calculated. Intensities are areas, averaged over directions and for a mole of the formula as it's written. A relative one has the largest as 100, and is null where symmetry forbids the line. Brackets give the direction of the field that is absorbed. Only the main shares of the kinetic energy are given.", "The values leave out spin–orbit coupling.", "The remaining notes are on the crystal's structure and ground state.", "The ground state leaves out spin–orbit coupling, which may narrow or close its gap.", "Without spin–orbit coupling, the gap in r²SCAN+rVV10 of a compound of Pb, Bi or Po can be far wider than the real one, as it is in PbTe and Bi₂Te₃.", "r²SCAN+rVV10 can choose the wrong magnetic order, or give one to a crystal that really has none."], "caution": "Some of these results are doubtful; see the notes after them.", "values": {"infrared_active_lines": 16, "strongest_line_cm-1": 84, "its_intensity_km_per_mol": 4148, "total_intensity_km_per_mol": 7581, "highest_polar_longitudinal_frequency_cm-1": 186, "lines": [{"frequency_cm-1": 13, "symmetry": "Eu (⊥ c)", "relative_intensity": 0, "raman_active": false, "kinetic_energy": "Bi 62%, Se 34%"}, {"frequency_cm-1": 14, "symmetry": "Eg", "relative_intensity": null, "raman_active": true, "kinetic_energy": "Bi 69%, Se 31%"}, {"frequency_cm-1": 20, "symmetry": "A2u (∥ c)", "relative_intensity": 0, "raman_active": false, "kinetic_energy": "Bi 57%, Se 38%"}, {"frequency_cm-1": 22, "symmetry": "A1g", "relative_intensity": null, "raman_active": true, "kinetic_energy": "Bi 64%, Se 36%"}, {"frequency_cm-1": 29, "symmetry": "Eg", "relative_intensity": null, "raman_active": true, "kinetic_energy": "Bi 78%, Se 22%"}, {"frequency_cm-1": 40, "symmetry": "Eu (⊥ c)", "relative_intensity": 0, "raman_active": false, "kinetic_energy": "Bi 82%, Se 18%"}, {"frequency_cm-1": 40, "symmetry": "Eg", "relative_intensity": null, "raman_active": true, "kinetic_energy": "Bi 83%, Se 17%"}, {"frequency_cm-1": 52, "symmetry": "A1g", "relative_intensity": null, "raman_active": true, "kinetic_energy": "Bi 66%, Se 34%"}, {"frequency_cm-1": 62, "symmetry": "Eu (⊥ c)", "relative_intensity": 23, "raman_active": false, "kinetic_energy": "Se 50%, Bi 32%, Mn 17%"}, {"frequency_cm-1": 70, "symmetry": "A2u (∥ c)", "relative_intensity": 0, "raman_active": false, "kinetic_energy": "Bi 67%, Se 33%"}, {"frequency_cm-1": 73, "symmetry": "A1g", "relative_intensity": null, "raman_active": true, "kinetic_energy": "Bi 68%, Se 32%"}, {"frequency_cm-1": 83, "symmetry": "Eg", "relative_intensity": null, "raman_active": true, "kinetic_energy": "Se 82%, Bi 18%", "motion": "stretches Bi–Se"}, {"frequency_cm-1": 84, "symmetry": "Eu (⊥ c)", "relative_intensity": 100, "raman_active": false, "kinetic_energy": "Se 69%, Bi 31%", "motion": "stretches Bi–Se"}, {"frequency_cm-1": 90, "symmetry": "Eg", "relative_intensity": null, "raman_active": true, "kinetic_energy": "Se 78%, Bi 22%", "motion": "stretches Bi–Se"}, {"frequency_cm-1": 110, "symmetry": "Eu (⊥ c)", "relative_intensity": 36, "raman_active": false, "kinetic_energy": "Mn 53%, Se 42%", "motion": "stretches Mn–Se"}, {"frequency_cm-1": 114, "symmetry": "A2u (∥ c)", "relative_intensity": 2, "raman_active": false, "kinetic_energy": "Se 65%, Mn 20%, Bi 15%"}, {"frequency_cm-1": 133, "symmetry": "Eu (⊥ c)", "relative_intensity": 0, "raman_active": false, "kinetic_energy": "Se 83%, Bi 17%", "motion": "stretches Bi–Se"}, {"frequency_cm-1": 135, "symmetry": "Eg", "relative_intensity": null, "raman_active": true, "kinetic_energy": "Se 87%", "motion": "stretches Bi–Se"}, {"frequency_cm-1": 137, "symmetry": "Eu (⊥ c)", "relative_intensity": 4, "raman_active": false, "kinetic_energy": "Se 95%", "motion": "stretches Bi–Se"}, {"frequency_cm-1": 139, "symmetry": "Eg", "relative_intensity": null, "raman_active": true, "kinetic_energy": "Se 93%", "motion": "stretches Bi–Se"}, {"frequency_cm-1": 140, "symmetry": "Eg", "relative_intensity": null, "raman_active": true, "kinetic_energy": "Se 92%"}, {"frequency_cm-1": 146, "symmetry": "Eu (⊥ c)", "relative_intensity": 0, "raman_active": false, "kinetic_energy": "Se 73%, Mn 20%", "motion": "stretches Mn–Se and Bi–Se"}, {"frequency_cm-1": 153, "symmetry": "A2u (∥ c)", "relative_intensity": 11, "raman_active": false, "kinetic_energy": "Se 84%", "motion": "stretches Bi–Se"}, {"frequency_cm-1": 161, "symmetry": "A1g", "relative_intensity": null, "raman_active": true, "kinetic_energy": "Se 100%", "motion": "stretches Bi–Se"}, {"frequency_cm-1": 162, "symmetry": "A1g", "relative_intensity": null, "raman_active": true, "kinetic_energy": "Se 100%", "motion": "stretches Bi–Se"}, {"frequency_cm-1": 170, "symmetry": "A2u (∥ c)", "relative_intensity": 6, "raman_active": false, "kinetic_energy": "Se 66%, Mn 19%"}, {"frequency_cm-1": 184, "symmetry": "A2u (∥ c)", "relative_intensity": 0, "raman_active": false, "kinetic_energy": "Se 59%, Bi 27%", "motion": "stretches Bi–Se"}, {"frequency_cm-1": 185, "symmetry": "A1g", "relative_intensity": null, "raman_active": true, "kinetic_energy": "Se 65%, Bi 35%", "motion": "stretches Bi–Se"}, {"frequency_cm-1": 186, "symmetry": "A2u (∥ c)", "relative_intensity": 0, "raman_active": false, "kinetic_energy": "Se 51%, Mn 27%, Bi 21%"}, {"frequency_cm-1": 186, "symmetry": "A2u (∥ c)", "relative_intensity": 0, "raman_active": false, "kinetic_energy": "Se 66%, Bi 32%", "motion": "stretches Bi–Se"}, {"frequency_cm-1": 186, "symmetry": "A1g", "relative_intensity": null, "raman_active": true, "kinetic_energy": "Se 67%, Bi 33%", "motion": "stretches Bi–Se"}, {"frequency_cm-1": 187, "symmetry": "A1g", "relative_intensity": null, "raman_active": true, "kinetic_energy": "Se 67%, Bi 33%", "motion": "stretches Bi–Se"}]}, "structure": {"cell": {"a": 4.109, "c": 97.428}, "sites": [["Bi", "6c", 0, 0, 0.2372], ["Bi", "6c", 0, 0, 0.2983], ["Bi", "6c", 0, 0, 0.4694], ["Mn", "3a", 0, 0, 0], ["Se", "6c", 0, 0, 0.051], ["Se", "6c", 0, 0, 0.1161], ["Se", "6c", 0, 0, 0.1811], ["Se", "6c", 0, 0, 0.3478], ["Se", "6c", 0, 0, 0.4133]], "relaxed_in": "r²SCAN+rVV10", "starting_structure": "a guess, made by putting other elements into another crystal's structure, and relaxing or resizing it with learned potentials"}, "ground_state": {"method": "r²SCAN+rVV10", "program": "dft", "energy_above_hull_meV_per_atom": 8, "magnetic_order": "ferromagnetic", "kind_of_order_is_decided_in_this_method": false}, "notes_on_the_results": {"notes": ["HSE06 gave no electronic permittivity. One of its runs stopped before its end. So PBEsol stood in for HSE06, with a U of 3.9 eV on Mn. In our tests PBEsol+U's value was 8 to 34% above HSE06's in seven magnets, and 81% in one with a narrow gap, so it doesn't compare well with another crystal's in HSE06.", "The Born charges, as means over directions and each element's atoms, are 4.99 for Bi, 3.17 for Mn and −3.31 for Se. A line's dipole needn't follow from the mean Born charges, since their principal values run from 2.45 to 6.40 for Bi and from −4.71 to −0.83 for Se.", "The lowest vibration at Γ, at 13 cm⁻¹, is too near zero to tell whether the crystal would distort.", "The remaining notes are on the crystal's structure and ground state.", "The magnetic order is undecided, since the lowest states are too close to rank with confidence.", "A further run with spin–orbit coupling ended with markedly other moments than the ground state's, which may or may not be the coupling's doing."]}, "run_times": {"this_property": ["r²SCAN+rVV10 finite-difference Γ-point phonons with their ground state (17 atoms, 100 k-points, spin-polarised): 5.4 min on 16 vCPUs (AMD EPYC).", "r²SCAN+rVV10 single point with Berry-phase polarisation, 18 runs (17 atoms, 9×9×9 k-mesh, spin-polarised): 85 s to 15 min each on 16 vCPUs, summing to 1.7 h.", "HSE06 single point (17 atoms, 49 k-points, spin-polarised): 1.8 min on 16 vCPUs (Intel Xeon).", "HSE06 DFPT permittivity and Born charges with their ground state, unfinished (17 atoms, 49 k-points, spin-polarised): 10 h on 32 vCPUs (Intel Xeon).", "PBEsol+U single point, 5 runs (17 atoms, spin-polarised): from 17 s (25 k-points, light settings) to 44 s (100 k-points) on 4 vCPUs, summing to 2.0 min.", "PBEsol+U search for the lowest filling of the orbitals, 2 runs (17 atoms, 16 k-points, spin-polarised, light settings): 47 to 69 s each on 4 vCPUs.", "PBEsol+U single point with band energies (17 atoms, 100 k-points, bands at 48 k-points, spin-polarised): 27 s on 16 vCPUs (Intel Xeon).", "PBEsol+U single point with band energies (17 atoms, 100 k-points, bands at 3 k-points, spin-polarised): 45 s on 4 vCPUs (Intel Xeon).", "PBEsol+U DFPT permittivity and Born charges with their ground state (17 atoms, 100 k-points, further k-points of its own for the field's response, spin-polarised): 7.0 min on 16 vCPUs (Intel Xeon).", "Together these used 351 vCPU-hours."]}}